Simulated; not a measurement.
{"series": "insertion in a surface bond, as the crystal changes (reaction: GeCl₂(g) + Cl* → GeCl₃*; face: (110); cover of the other sites: Cl)", "what_changes": "the crystal", "about": "These values are gathered from the members' own records, and the series may have further members that aren't given here. A pair of members is compared in the methods that have both. The methods disagree on it if two put it in opposite orders, each by more than any stated margin, and it's otherwise too close to tell if one is within that margin. Signs are counted likewise. A percentage is null where the mean size is within the margin. Agreement between methods doesn't show that they're right.", "quantities": [{"quantity": "the barrier from the lowest earlier minimum on the surface to the saddle, in eV", "methods_and_checks": ["Plane-wave PAW DFT on slabs in the DFT code, with no zero-point terms. A learned potential proposed the structures, r²SCAN+rVV10 converged them, and any other method is a single point on those. This sort of step hasn't been checked against measurements. Where 17 of our saddles' energies from the gas were set against experiments, mostly for small molecules on silicon and metals, r²SCAN+rVV10 was off by 0.38 eV on average (70% of their mean size), and too low in 16. On the same structures the error was 0.30 eV (55%) in rev-vdW-DF2, 0.28 eV (51%) in RPBE. RPBE has no dispersion term, so can put a state that dispersion binds, as it does a large adsorbed molecule, far too high. The methods' agreement is therefore also counted without it. A value “on a cluster” is a hybrid's on the slab, corrected to the named method on a cluster that is cut from it, and so isn't independent of that hybrid's."], "members": [{"member": "Ge, at a surface Ge atom", "r²SCAN+rVV10": 1.09, "CCSD(T) on a cluster": 1.29, "HSE06-D3(BJ)": 1.16, "rev-vdW-DF2": 1.11, "RPBE": 1.7, "ωB97M-V": 1.34}, {"member": "Si, at a surface Si atom", "r²SCAN+rVV10": 1.92, "CCSD(T) on a cluster": 2.22, "HSE06-D3(BJ)": 2.06, "rev-vdW-DF2": 1.9, "RPBE": 2.33, "ωB97M-V on a cluster": 2.27}], "agreement": {"margin": 0.03, "all methods but CCSD(T) on a cluster and RPBE and ωB97M-V on a cluster": {"on_each_member's_sign": {"agree": 2, "disagree": 0}, "on_each_pair's_order": {"agree": 1, "disagree": 0}}, "all methods": {"on_each_member's_sign": {"agree": 2, "disagree": 0}, "on_each_pair's_order": {"agree": 1, "disagree": 0}}, "HSE06-D3(BJ) against r²SCAN+rVV10": {"on_each_member's_sign": {"agree": 2, "disagree": 0}, "on_each_pair's_order": {"agree": 1, "disagree": 0}, "mean_difference": 0.105, "mean_absolute_difference_as_percent_of_the_mean_size": 7.0, "mean_absolute_difference_in_changes_between_members_as_percent_of_their_mean_size": 8.4}, "rev-vdW-DF2 against r²SCAN+rVV10": {"on_each_member's_sign": {"agree": 2, "disagree": 0}, "on_each_pair's_order": {"agree": 1, "disagree": 0}, "mean_difference": 0.0, "mean_absolute_difference_as_percent_of_the_mean_size": 1.3, "mean_absolute_difference_in_changes_between_members_as_percent_of_their_mean_size": 4.8}, "CCSD(T) on a cluster against r²SCAN+rVV10": {"on_each_member's_sign": {"agree": 2, "disagree": 0}, "on_each_pair's_order": {"agree": 1, "disagree": 0}, "mean_difference": 0.25, "mean_absolute_difference_as_percent_of_the_mean_size": 16.6, "mean_absolute_difference_in_changes_between_members_as_percent_of_their_mean_size": 12.0}, "RPBE against r²SCAN+rVV10": {"on_each_member's_sign": {"agree": 2, "disagree": 0}, "on_each_pair's_order": {"agree": 1, "disagree": 0}, "mean_difference": 0.51, "mean_absolute_difference_as_percent_of_the_mean_size": 33.9, "mean_absolute_difference_in_changes_between_members_as_percent_of_their_mean_size": 24.1}}}, {"quantity": "the largest rise on the whole way from the reactants to the products, any desorption included, in eV", "methods_and_checks": ["Plane-wave PAW DFT on slabs in the DFT code, with no zero-point terms. A learned potential proposed the structures, r²SCAN+rVV10 converged them, and any other method is a single point on those. This sort of step hasn't been checked against measurements. Where 17 of our saddles' energies from the gas were set against experiments, mostly for small molecules on silicon and metals, r²SCAN+rVV10 was off by 0.38 eV on average (70% of their mean size), and too low in 16. On the same structures the error was 0.30 eV (55%) in rev-vdW-DF2, 0.28 eV (51%) in RPBE. RPBE has no dispersion term, so can put a state that dispersion binds, as it does a large adsorbed molecule, far too high. The methods' agreement is therefore also counted without it. A value “on a cluster” is a hybrid's on the slab, corrected to the named method on a cluster that is cut from it, and so isn't independent of that hybrid's."], "members": [{"member": "Ge, at a surface Ge atom", "r²SCAN+rVV10": 1.09, "CCSD(T) on a cluster": 1.29, "HSE06-D3(BJ)": 1.16, "rev-vdW-DF2": 1.15, "RPBE": 1.98, "ωB97M-V": 1.34}, {"member": "Si, at a surface Si atom", "r²SCAN+rVV10": 1.92, "CCSD(T) on a cluster": 2.22, "HSE06-D3(BJ)": 2.06, "rev-vdW-DF2": 1.9, "RPBE": 2.52, "ωB97M-V on a cluster": 2.27}], "agreement": {"margin": 0.03, "all methods but CCSD(T) on a cluster and RPBE and ωB97M-V on a cluster": {"on_each_member's_sign": {"agree": 2, "disagree": 0}, "on_each_pair's_order": {"agree": 1, "disagree": 0}}, "all methods": {"on_each_member's_sign": {"agree": 2, "disagree": 0}, "on_each_pair's_order": {"agree": 1, "disagree": 0}}, "HSE06-D3(BJ) against r²SCAN+rVV10": {"on_each_member's_sign": {"agree": 2, "disagree": 0}, "on_each_pair's_order": {"agree": 1, "disagree": 0}, "mean_difference": 0.105, "mean_absolute_difference_as_percent_of_the_mean_size": 7.0, "mean_absolute_difference_in_changes_between_members_as_percent_of_their_mean_size": 8.4}, "rev-vdW-DF2 against r²SCAN+rVV10": {"on_each_member's_sign": {"agree": 2, "disagree": 0}, "on_each_pair's_order": {"agree": 1, "disagree": 0}, "mean_difference": 0.02, "mean_absolute_difference_as_percent_of_the_mean_size": 2.7, "mean_absolute_difference_in_changes_between_members_as_percent_of_their_mean_size": 9.6}, "CCSD(T) on a cluster against r²SCAN+rVV10": {"on_each_member's_sign": {"agree": 2, "disagree": 0}, "on_each_pair's_order": {"agree": 1, "disagree": 0}, "mean_difference": 0.25, "mean_absolute_difference_as_percent_of_the_mean_size": 16.6, "mean_absolute_difference_in_changes_between_members_as_percent_of_their_mean_size": 12.0}, "RPBE against r²SCAN+rVV10": {"on_each_member's_sign": {"agree": 2, "disagree": 0}, "on_each_pair's_order": {"agree": 1, "disagree": 0}, "mean_difference": 0.745, "mean_absolute_difference_as_percent_of_the_mean_size": 49.5, "mean_absolute_difference_in_changes_between_members_as_percent_of_their_mean_size": 34.9}}}, {"quantity": "the saddle's energy from the gas, in eV", "methods_and_checks": ["Plane-wave PAW DFT on slabs in the DFT code, with no zero-point terms. A learned potential proposed the structures, r²SCAN+rVV10 converged them, and any other method is a single point on those. This sort of step hasn't been checked against measurements. Where 17 of our saddles' energies from the gas were set against experiments, mostly for small molecules on silicon and metals, r²SCAN+rVV10 was off by 0.38 eV on average (70% of their mean size), and too low in 16. On the same structures the error was 0.30 eV (55%) in rev-vdW-DF2, 0.28 eV (51%) in RPBE. RPBE has no dispersion term, so can put a state that dispersion binds, as it does a large adsorbed molecule, far too high. The methods' agreement is therefore also counted without it. A value “on a cluster” is a hybrid's on the slab, corrected to the named method on a cluster that is cut from it, and so isn't independent of that hybrid's."], "members": [{"member": "Ge, at a surface Ge atom", "r²SCAN+rVV10": 0.64, "CCSD(T) on a cluster": 0.85, "HSE06-D3(BJ)": 0.67, "rev-vdW-DF2": 0.62, "RPBE": 1.84, "ωB97M-V": 0.88}, {"member": "Si, at a surface Si atom", "r²SCAN+rVV10": 1.51, "CCSD(T) on a cluster": 1.79, "HSE06-D3(BJ)": 1.56, "rev-vdW-DF2": 1.5, "RPBE": 2.52, "ωB97M-V on a cluster": 1.81}], "agreement": {"margin": 0.03, "all methods but CCSD(T) on a cluster and RPBE and ωB97M-V on a cluster": {"on_each_member's_sign": {"agree": 2, "disagree": 0}, "on_each_pair's_order": {"agree": 1, "disagree": 0}}, "all methods": {"on_each_member's_sign": {"agree": 2, "disagree": 0}, "on_each_pair's_order": {"agree": 1, "disagree": 0}}, "HSE06-D3(BJ) against r²SCAN+rVV10": {"on_each_member's_sign": {"agree": 2, "disagree": 0}, "on_each_pair's_order": {"agree": 1, "disagree": 0}, "mean_difference": 0.04, "mean_absolute_difference_as_percent_of_the_mean_size": 3.7, "mean_absolute_difference_in_changes_between_members_as_percent_of_their_mean_size": 2.3}, "rev-vdW-DF2 against r²SCAN+rVV10": {"on_each_member's_sign": {"agree": 2, "disagree": 0}, "on_each_pair's_order": {"agree": 1, "disagree": 0}, "mean_difference": -0.015, "mean_absolute_difference_as_percent_of_the_mean_size": 1.4, "mean_absolute_difference_in_changes_between_members_as_percent_of_their_mean_size": 1.1}, "CCSD(T) on a cluster against r²SCAN+rVV10": {"on_each_member's_sign": {"agree": 2, "disagree": 0}, "on_each_pair's_order": {"agree": 1, "disagree": 0}, "mean_difference": 0.245, "mean_absolute_difference_as_percent_of_the_mean_size": 22.8, "mean_absolute_difference_in_changes_between_members_as_percent_of_their_mean_size": 8.0}, "RPBE against r²SCAN+rVV10": {"on_each_member's_sign": {"agree": 2, "disagree": 0}, "on_each_pair's_order": {"agree": 1, "disagree": 0}, "mean_difference": 1.1, "mean_absolute_difference_as_percent_of_the_mean_size": 102.8, "mean_absolute_difference_in_changes_between_members_as_percent_of_their_mean_size": 21.8}}}, {"quantity": "the adsorption energy, in eV", "methods_and_checks": ["Plane-wave PAW DFT on slabs in the DFT code, with no zero-point terms. A learned potential proposed the structures, r²SCAN+rVV10 converged them, and any other method is a single point on those. This sort of step hasn't been checked against measurements. Where 17 of our saddles' energies from the gas were set against experiments, mostly for small molecules on silicon and metals, r²SCAN+rVV10 was off by 0.38 eV on average (70% of their mean size), and too low in 16. On the same structures the error was 0.30 eV (55%) in rev-vdW-DF2, 0.28 eV (51%) in RPBE. RPBE has no dispersion term, so can put a state that dispersion binds, as it does a large adsorbed molecule, far too high. The methods' agreement is therefore also counted without it. A value “on a cluster” is a hybrid's on the slab, corrected to the named method on a cluster that is cut from it, and so isn't independent of that hybrid's."], "members": [{"member": "Ge, at a surface Ge atom", "r²SCAN+rVV10": -0.46, "CCSD(T) on a cluster": -0.44, "HSE06-D3(BJ)": -0.49, "rev-vdW-DF2": -0.49, "RPBE": 0.14, "ωB97M-V": -0.46}, {"member": "Si, at a surface Si atom", "r²SCAN+rVV10": -0.42, "CCSD(T) on a cluster": -0.43, "HSE06-D3(BJ)": -0.5, "rev-vdW-DF2": -0.4, "RPBE": 0.19, "ωB97M-V on a cluster": -0.46}], "agreement": {"margin": 0.03, "all methods but CCSD(T) on a cluster and RPBE and ωB97M-V on a cluster": {"on_each_member's_sign": {"agree": 2, "disagree": 0}, "on_each_pair's_order": {"agree": 0, "disagree": 0, "too_close_to_tell": 1}}, "all methods": {"on_each_member's_sign": {"agree": 0, "disagree": 2}, "on_each_pair's_order": {"agree": 0, "disagree": 0, "too_close_to_tell": 1}}, "HSE06-D3(BJ) against r²SCAN+rVV10": {"on_each_member's_sign": {"agree": 2, "disagree": 0}, "on_each_pair's_order": {"agree": 0, "disagree": 0, "too_close_to_tell": 1}, "mean_difference": -0.055, "mean_absolute_difference_as_percent_of_the_mean_size": 12.5, "mean_absolute_difference_in_changes_between_members_as_percent_of_their_mean_size": 125.0}, "rev-vdW-DF2 against r²SCAN+rVV10": {"on_each_member's_sign": {"agree": 2, "disagree": 0}, "on_each_pair's_order": {"agree": 1, "disagree": 0}, "mean_difference": -0.005, "mean_absolute_difference_as_percent_of_the_mean_size": 5.7, "mean_absolute_difference_in_changes_between_members_as_percent_of_their_mean_size": 125.0}, "CCSD(T) on a cluster against r²SCAN+rVV10": {"on_each_member's_sign": {"agree": 2, "disagree": 0}, "on_each_pair's_order": {"agree": 0, "disagree": 0, "too_close_to_tell": 1}, "mean_difference": 0.005, "mean_absolute_difference_as_percent_of_the_mean_size": 3.4, "mean_absolute_difference_in_changes_between_members_as_percent_of_their_mean_size": 75.0}, "RPBE against r²SCAN+rVV10": {"on_each_member's_sign": {"agree": 0, "disagree": 2}, "on_each_pair's_order": {"agree": 1, "disagree": 0}, "mean_difference": 0.605, "mean_absolute_difference_as_percent_of_the_mean_size": 137.5, "mean_absolute_difference_in_changes_between_members_as_percent_of_their_mean_size": 25.0}}}, {"quantity": "the reaction energy, in eV", "methods_and_checks": ["Plane-wave PAW DFT on slabs in the DFT code, with no zero-point terms. A learned potential proposed the structures, r²SCAN+rVV10 converged them, and any other method is a single point on those. This sort of step hasn't been checked against measurements. Where 17 of our saddles' energies from the gas were set against experiments, mostly for small molecules on silicon and metals, r²SCAN+rVV10 was off by 0.38 eV on average (70% of their mean size), and too low in 16. On the same structures the error was 0.30 eV (55%) in rev-vdW-DF2, 0.28 eV (51%) in RPBE. RPBE has no dispersion term, so can put a state that dispersion binds, as it does a large adsorbed molecule, far too high. The methods' agreement is therefore also counted without it. A value “on a cluster” is a hybrid's on the slab, corrected to the named method on a cluster that is cut from it, and so isn't independent of that hybrid's."], "members": [{"member": "Ge, at a surface Ge atom", "r²SCAN+rVV10": 0.52, "CCSD(T) on a cluster": 0.57, "HSE06-D3(BJ)": 0.5, "rev-vdW-DF2": 0.66, "RPBE": 1.98, "ωB97M-V": 0.65}, {"member": "Si, at a surface Si atom", "r²SCAN+rVV10": 0.19, "CCSD(T) on a cluster": 0.39, "HSE06-D3(BJ)": 0.21, "rev-vdW-DF2": 0.39, "RPBE": 1.25, "ωB97M-V on a cluster": 0.5}], "agreement": {"margin": 0.03, "all methods but CCSD(T) on a cluster and RPBE and ωB97M-V on a cluster": {"on_each_member's_sign": {"agree": 2, "disagree": 0}, "on_each_pair's_order": {"agree": 1, "disagree": 0}}, "all methods": {"on_each_member's_sign": {"agree": 2, "disagree": 0}, "on_each_pair's_order": {"agree": 1, "disagree": 0}}, "HSE06-D3(BJ) against r²SCAN+rVV10": {"on_each_member's_sign": {"agree": 2, "disagree": 0}, "on_each_pair's_order": {"agree": 1, "disagree": 0}, "mean_difference": 0.0, "mean_absolute_difference_as_percent_of_the_mean_size": 5.6, "mean_absolute_difference_in_changes_between_members_as_percent_of_their_mean_size": 12.1}, "rev-vdW-DF2 against r²SCAN+rVV10": {"on_each_member's_sign": {"agree": 2, "disagree": 0}, "on_each_pair's_order": {"agree": 1, "disagree": 0}, "mean_difference": 0.17, "mean_absolute_difference_as_percent_of_the_mean_size": 47.9, "mean_absolute_difference_in_changes_between_members_as_percent_of_their_mean_size": 18.2}, "CCSD(T) on a cluster against r²SCAN+rVV10": {"on_each_member's_sign": {"agree": 2, "disagree": 0}, "on_each_pair's_order": {"agree": 1, "disagree": 0}, "mean_difference": 0.125, "mean_absolute_difference_as_percent_of_the_mean_size": 35.2, "mean_absolute_difference_in_changes_between_members_as_percent_of_their_mean_size": 45.5}, "RPBE against r²SCAN+rVV10": {"on_each_member's_sign": {"agree": 2, "disagree": 0}, "on_each_pair's_order": {"agree": 1, "disagree": 0}, "mean_difference": 1.26, "mean_absolute_difference_as_percent_of_the_mean_size": 354.9, "mean_absolute_difference_in_changes_between_members_as_percent_of_their_mean_size": 121.2}}}]}